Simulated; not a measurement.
{"molecule": "HfF2(NH2)", "what": "The cross section and rate for the ionisation of amidodifluorohafnium by electrons, with its polarisability, in the gas", "formula": "H2F2HfN", "ligands": {"NH2": "amido"}, "about": "Each species is calculated as one molecule in vacuum, in its lowest form found. Molecules are chosen to fill series, and some have never been made.", "series": ["The ions of MF2(NH2), in the gas", "The ions of Hf(NH2)X2, in the gas", "The ions of HfF2X, in the gas", "The ions of HfFₙ(NH2), in the gas", "The ions of HfF₃₋ₙ(NH2)ₙ, in the gas"], "method": {"structure": "The lowest form found of the neutral, a doublet, from starts that the learned potential OrbMol-v2 proposed. It was relaxed in ωB97X-D3(BJ), in PySCF.", "cross_section": "The binary-encounter-Bethe (BEB) model of Kim and Rudd (Phys. Rev. A 50, 3954), a formula with no fitted constant, on the binding and kinetic energies of Hartree–Fock orbitals from PySCF 2.15.1. Those are in def2-TZVP. The level with the largest share (100%) of the orbital that ωB97X-D3(BJ)'s ion lacks is moved to ωB97M-V's vertical ionisation energy, as is any that lies above that, and the others keep Hartree–Fock's energies, which are often too deep. The rates depend strongly on those levels, so they're rougher than the peak. It's the total over all the ions that a collision gives, but leaves out excitation followed by autoionisation. Orbitals of like energies are listed together. Atoms beyond Ne have that basis uncontracted, and SBKJC core potentials, after Huo and Kim (Chem. Phys. Lett. 319, 576). Ionisation from those cores is left out.", "on_G₀W₀'s_levels": "The same sum, on ωB97X-D3(BJ)'s orbitals in that basis, with their binding energies from PySCF's G₀W₀ (density-fitted, by analytic continuation), and with no level moved. Each estimates a band of the photoelectron spectrum, without spin–orbit coupling, though beyond about 20 eV a real band often breaks up into satellites. Levels that DFT puts deeper than 40 eV only keep DFT's energies, and are marked so. A level's make-up is Löwdin's, in the free atoms' orbitals. Each spin has levels of its own, which only roughly stand for the ion's multiplets.", "dipole_and_polarisability": "ωB97M-V without its VV10 term, in PySCF, with all electrons in x2c-TZVPPall and diffuse functions. The polarisability is the electronic part alone, from the dipole in small static fields."}, "checks_against_measurements": ["On 1 measured peak cross section of a transition metal's compound, BEB on Hartree–Fock's levels is off by 0.30 Å² (2.0%), but that is too few to judge. BEB on G₀W₀'s levels is off by 9.7%.", "The rates, and the cross sections away from the peak, aren't checked.", "On 23 measured first photoelectron bands of transition metals' compounds (mostly closed shells), G₀W₀ is off by a mean of 0.25 eV (2.6%) and at most 0.7 eV, which passes the limit of 5% that was set beforehand. Their deeper levels aren't checked.", "On 16 measured polarisabilities (of hydrides, halides, three metallocenes and OsO4), ωB97M-V is off by a mean of 0.31 Å³ (3.6%), which passes the limit of 6% that was set beforehand, as do its trends. It had no case like this one, so this counts as unchecked."], "vertical_ionisation_energy_eV": {"ωB97M-V": 7.39, "PBE0-D3(BJ)": 7.48, "r²SCAN-D4": 7.52, "B2GP-PLYP-D3(BJ)": 7.41, "CCSD(T)": 7.38}, "Hartree–Fock_orbitals_[binding_eV,kinetic_eV,electrons]": [[7.9, 23.5, 1, "moved to the ionisation energy"], [11.2, 36.2, 1], [11.5, 38.5, 1], [14.9, 47.8, 2], [16.7, 81.1, 5], [17.1, 74.8, 5], [17.9, 44.3, 2], [18.0, 80.0, 2], [30.2, 50.4, 2], [40.1, 99.2, 2], [41.2, 101.5, 2], [44.4, 44.5, 1], [45.8, 42.8, 1], [46.1, 48.9, 3], [46.9, 51.1, 1], [82.0, 33.1, 2], [423.0, 601.9, 2], [714.4, 1013.4, 4]], "BEB_cross_section_Å²": {"8 eV": 0.1, "10 eV": 0.435, "12 eV": 0.779, "15 eV": 1.38, "20 eV": 2.72, "30 eV": 5.11, "50 eV": 7.28, "70 eV": 8.06, "100 eV": 8.22, "200 eV": 7.06, "500 eV": 4.45, "1000 eV": 2.78}, "its_peak": {"eV": 92, "Å²": 8.24}, "BEB_rate_coefficient_for_Maxwellian_electrons_m³_per_s": {"kT = 2 eV": {"value": 4.6e-16, "with_the_methods'_highest_and_lowest_ionisation_energies": [4.3e-16, 4.7e-16]}, "kT = 3 eV": {"value": 2.4e-15, "with_the_methods'_highest_and_lowest_ionisation_energies": [2.3e-15, 2.4e-15]}, "kT = 5 eV": {"value": 1.2e-14, "with_the_methods'_highest_and_lowest_ionisation_energies": [1.1e-14, 1.2e-14]}, "kT = 10 eV": {"value": 5.4e-14, "with_the_methods'_highest_and_lowest_ionisation_energies": [5.3e-14, 5.4e-14]}}, "on_G₀W₀'s_levels": {"G₀W₀_levels_[binding_eV,kinetic_eV,electrons,make-up]": [[7.3, 23.4, 1, "56% Hf 5d, 42% Hf 6s"], [10.5, 38.5, 2, "86% N 2p"], [13.6, 57.8, 2, "54% N 2p, 30% F 2p"], [14.6, 83.2, 4, "97% F 2p"], [15.0, 67.5, 2, "64% F 2p"], [15.0, 79.5, 4, "88% F 2p"], [15.8, 80.0, 2, "88% F 2p"], [16.8, 36.8, 2, "62% N 2p, 29% H 1s"], [26.4, 51.1, 2, "61% N 2s, 29% H 1s"], [34.9, 106.6, 3, "87% F 2s"], [35.5, 106.1, 1, "87% F 2s"], [41.2, 43.7, 3, "98% Hf 5p", "DFT's"], [41.9, 44.8, 3, "91% Hf 5p", "DFT's"], [73.6, 33.5, 2, "98% Hf 5s", "DFT's"], [391.8, 601.4, 2, "100% N 1s", "DFT's"], [672.9, 1012.9, 4, "100% F 1s", "DFT's"]], "BEB_cross_section_Å²": {"8 eV": 0.124, "10 eV": 0.469, "12 eV": 0.916, "15 eV": 1.64, "20 eV": 3.56, "30 eV": 6.25, "50 eV": 8.67, "70 eV": 9.47, "100 eV": 9.56, "200 eV": 8.11, "500 eV": 5.05, "1000 eV": 3.14}, "its_peak": {"eV": 88, "Å²": 9.61}, "BEB_rate_coefficient_for_Maxwellian_electrons_m³_per_s": {"kT = 2 eV": 5.4e-16, "kT = 3 eV": 2.9e-15, "kT = 5 eV": 1.5e-14, "kT = 10 eV": 6.7e-14}, "agreement": "Its first level, at 7.28 eV, is 1% below ωB97M-V's vertical ionisation energy without its spin–orbit shift. Its peak is 17% above that on Hartree–Fock's levels, and its rate at kT = 3 eV is 21% above theirs."}, "in_ωB97M-V": {"dipole_moment_D": 2.32, "mean_polarisability_Å³": 8.63}, "atoms_in_ωB97X-D3(BJ)_Å": "Hf 0.000 0.000 0.000; F 0.024 -1.885 -0.361; F -0.020 1.373 -1.341; N -0.004 0.585 1.937; H -0.022 1.541 2.268; H 0.013 -0.027 2.742", "run_times": ["ωB97X-D3(BJ) relaxations of a neutral species, with its vibrations, and its single points in four functionals and with spin–orbit coupling, and its ions at that structure, its Hartree–Fock orbitals and its dipole in small fields, in PySCF (6 atoms): 681 s on 4 vCPUs (AMD EPYC).", "ωB97X-D3(BJ) single points of a neutral and its cation, with the neutral's Hartree–Fock orbitals and G0W0 levels, in PySCF (6 atoms): 32 s on 4 vCPUs (Intel Xeon)."]}